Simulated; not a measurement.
{"formula": "NaPb2NpO6", "space_group": "P2_1/c", "property": "electric field gradients and quadrupole couplings", "method": {"name": "r²SCAN", "program": "dft", "known_error": "In our tests on 74 crystals, 83 quadrupole couplings of various elements lay typically 10% from the measured ones, and within 25% four times in five, though small ones can be far off."}, "notes": ["The gradients are for atoms at rest. Vzz is the tensor's principal value of largest size. A coupling is the size of eQVzz/h, for the isotope's tabulated quadrupole moment Q (Stone, IAEA, INDC(NDS)-0833, 2021). A site's number counts its element's sites in the structure's order. The gradients are calculated with harder PAW data than usual, which can change the gradients at elements other than Np by about a tenth.", "Spin–orbit coupling is left out, which can move the gradients at and beside Pb and Np. In our tests it moved some heavy elements' by next to nothing, and Bi's in Bi₂Se₃ by over half.", "The remaining notes are on the crystal's structure and ground state.", "Where empty 5f levels set the gap, that in r²SCAN can be far narrower than a hybrid functional's, and we haven't tested it against measurement.", "With spin–orbit coupling a gap in r²SCAN is usually too narrow, so it needn't be nearer the real one than the gap without."], "caution": "Some of these results are doubtful; see the notes after them.", "structure": {"cell": {"a": 5.829, "b": 6.143, "c": 10.459, "beta": 123.25}, "sites": [["Na", "2a", 0, 0, 0], ["Pb", "4e", 0.2516, 0.0594, 0.731], ["Np", "2d", 0.5, 0, 0.5], ["O", "4e", 0.1817, 0.1598, 0.4828], ["O", "4e", 0.2946, 0.7361, 0.4502], ["O", "4e", 0.3621, 0.0548, 0.2648]], "relaxed_in": "r²SCAN", "starting_structure": "a calculated one from the Alexandria database"}, "values": {"sites": {"Na": {"Vzz_1e21_V_per_m2": 0.81, "asymmetry": 0.87, "isotope": "23Na", "quadrupole_coupling_size_MHz": 2.04, "highest_NQR_line_MHz": 1.14}, "Pb": {"Vzz_1e21_V_per_m2": -16.5, "asymmetry": 0.91}, "Np": {"Vzz_1e21_V_per_m2": -50.9, "asymmetry": 0.95, "Vzz_axis": "at 85° to its shortest bond (to O)"}, "O1": {"Vzz_1e21_V_per_m2": -3.37, "asymmetry": 0.34, "isotope": "17O", "quadrupole_coupling_size_MHz": 2.08, "highest_NQR_line_MHz": 0.612}, "O2": {"Vzz_1e21_V_per_m2": 3.05, "asymmetry": 0.51, "isotope": "17O", "quadrupole_coupling_size_MHz": 1.89, "highest_NQR_line_MHz": 0.542}, "O3": {"Vzz_1e21_V_per_m2": 2.77, "asymmetry": 0.99, "isotope": "17O", "quadrupole_coupling_size_MHz": 1.71, "highest_NQR_line_MHz": 0.453}}}, "ground_state": {"method": "r²SCAN", "program": "dft", "energy_above_hull_meV_per_atom": 63, "magnetic_order": "none"}, "notes_on_the_results": {"notes": ["Where the asymmetry is near 1, Vzz's sign and axis say little."]}, "run_times": {"this_property": ["r²SCAN single point with electric field gradients (20 atoms, 126 k-points, 800 eV cutoff): 53 s on 16 vCPUs (Intel Xeon)."]}}